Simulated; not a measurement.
{"kind": "a ferroelectric domain wall in a random alloy", "material": "Ga₀.₉₃₅Sc₀.₀₆₅N", "phase": "wurtzite (P6₃mc), whose non-polar parent has flat hexagonal layers. That phase is assumed, and needn't be the stable one, nor switch in practice", "condition": "on its own relaxed lattice", "wall": "180° wall on (21-30), an IDB* with a kink every 2½ cells, whose step moves those kinks", "method": "Plane-wave PAW DFT at 0 K, with no applied field and no zero-point energy, in the DFT code, whose builds are named with the runs below. The main method is r²SCAN+rVV10, on whose forces the structures were relaxed. The periodic cell has 216 sites and two walls, and is 28 Å long. It holds one random arrangement (number 1), with the guests spread evenly over the planes, and its lattice is the single domain's, relaxed in the host's shape. The wall's energy is the mean of four walls, from two cells in which the domains have changed places, so that the alloy's local preference for either domain cancels. One wall was then put at four places, 1.0 Å apart, which climbing elastic bands join. The learned potential PET-MAD proposed starts and steps. It relaxed 6 shaken copies of each single domain, 11 of each place of the wall and several starting paths for each band, and DFT tried the lowest. A copy of a single domain in which a row had reversed wasn't counted, though in a rich alloy one can be lower. The values in r²SCAN, PBEsol, LDA and HSE06 are single points on the main method's structures, stretched as each one's lattice of the pure host is, which tend to agree better than separate relaxations would. In a rich alloy the pure host's stretch leaves the other methods under stress. The DFT code's energies are on a shifted 2×2×1 k-mesh, at a cutoff of 540 eV (510 in HSE06). Its search for lower electronic states was on for each of those points, which were closed shells, without spin. Each step reverses only two columns, so its barrier goes by the few cations in those, and no mean is given.", "numerical_checks": "One arrangement in a small cell is only a sample. Along one series of AlScN the wall's energy strayed from a smooth trend by up to about 20%. Barriers hold only for the cell that is named, since in AlN eight lone defects' effects on one changed by 100% of their mean size, on average, in a cell of twice the area.", "series": ["The 180° wall on (21-30), an IDB* with a kink every 2½ cells, whose step moves those kinks, in GaN alloyed with Sc, in arrangement 1, changing the share of its Ga that is replaced", "The 180° wall on (21-30), an IDB* with a kink every 2½ cells, whose step moves those kinks, in GaN with about 6% of its Ga replaced, in arrangement 1, changing the guests"], "lab_check": "No measured barrier or binding energy was found, nor any directly measured wall energy, so those are unchecked. The main method met five of six marks on walls' structure and gap, which were set beforehand. At GaN's (10-10) wall one domain's Ga layers lie 7.5 pm along c from the other's N layers, against a measured 8 ± 1 (7% less), and the wall expands by 4.7 pm, against 0 ± 4, which is the miss (1.7% of the planes' spacing; Labat et al., doi:10.1021/acsnano.5b03857). That plane is lower than (11-20), as is seen. The gap there is unchanged within 0.4%, where luminescence suggests a fall of 0.55% (arXiv:1607.04036). That met its mark only barely, so small changes of a gap shouldn't be trusted. In GaN with 31% Sc, the steps between facing columns are 2% larger for the metals, and 15% smaller for N, than those imaged in a film that its authors modelled at that share (arXiv:2312.08645).", "wall_energy_mJ_per_m2": {"r²SCAN+rVV10": 339, "r²SCAN": 319, "PBEsol": 314, "LDA": 340, "HSE06": 308}, "agreement": "The methods agree on the sign of the wall's energy, and span 9% of the largest value.", "frame": "The wall lies in the xy plane, with the domain A above it and B below, and a step moves it upwards, so that B grows. From the non-polar parent, A's cations are shifted against its anions towards +x, and B's towards −x, and at a 90° wall both towards +z as well. A row is a line of atoms along x.", "steps": [{"band": 1, "cations_in_the_rows_that_reverse": {"Ga": 3, "Sc": 1}, "barrier_upwards_and_downwards_eV": {"r²SCAN+rVV10": [0.921, 0.933], "r²SCAN": [0.926, 0.937], "PBEsol": [0.886, 0.901], "LDA": [0.921, 0.938], "HSE06": [0.935, 0.942]}}, {"band": 2, "cations_in_the_rows_that_reverse": {"Ga": 3, "Sc": 1}, "barrier_upwards_and_downwards_eV": {"r²SCAN+rVV10": [0.924, 0.95], "r²SCAN": [0.928, 0.955], "PBEsol": [0.891, 0.909], "LDA": [0.926, 0.945], "HSE06": [0.936, 0.963]}}, {"band": 3, "cations_in_the_rows_that_reverse": {"Ga": 4}, "barrier_upwards_and_downwards_eV": {"r²SCAN+rVV10": [1.276, 1.014], "r²SCAN": [1.259, 1.016], "PBEsol": [1.208, 0.958], "LDA": [1.288, 0.999], "HSE06": [1.255, 1.019]}}], "in_r²SCAN+rVV10": {"lattice_Å": {"a": 3.198, "c": 5.188}, "shift_between_the_domains_as_a_share_of_the_pure_host's": 0.994, "wall's_area_in_the_cell_Å2": 87.8, "pure_host's_wall_energy_mJ_per_m2": 390, "bonds_and_charges": {"about": "An ion's neighbours are the counter-ions within 1.27 times the mean of its three shortest bonds.", "in_a_single_domain": {"Ga": {"ions_by_number_of_neighbours": {"4": 101}, "shortest_mean_longest_bond_Å": [1.914, 1.947, 1.982], "least_and_most_Bader_charge": [1.65, 1.67]}, "N": {"least_and_most_Bader_charge": [-1.75, -1.66]}, "Sc": {"ions_by_number_of_neighbours": {"4": 7}, "shortest_mean_longest_bond_Å": [2.037, 2.063, 2.081], "least_and_most_Bader_charge": [1.9, 1.9]}}, "within_2.9_Å_of_the_walls": {"Ga": {"ions_by_number_of_neighbours": {"4": 45}, "shortest_mean_longest_bond_Å": [1.895, 1.942, 2.029], "least_and_most_Bader_charge": [1.65, 1.68]}, "N": {"least_and_most_Bader_charge": [-1.76, -1.66]}, "Sc": {"ions_by_number_of_neighbours": {"4": 3}, "shortest_mean_longest_bond_Å": [2.03, 2.062, 2.109], "least_and_most_Bader_charge": [1.89, 1.9]}}}}, "gap_on_the_k-mesh,_which_misses_Γ,_in_a_single_domain_and_with_the_walls_eV": {"r²SCAN+rVV10": [3.44, 3.43], "HSE06": [4.26, 4.26]}, "structure_in_r²SCAN+rVV10": {"about": "The atoms within 2.9 Å of the plane where the domains were joined, in Å.", "cell": [[10.375, 0.0, 0.0], [0.0, 8.462, 0.0], [-0.002, 3.012, 28.382]], "atoms": ["Ga -0.433 2.419 -2.814", "N 2.792 2.403 -2.869", "Ga 4.740 2.421 -2.885", "N 7.997 2.428 -2.829", "Ga 2.144 4.182 -2.501", "N 0.193 4.229 -2.471", "Ga 7.342 4.219 -2.454", "N 5.397 4.215 -2.482", "Ga -0.467 7.872 -1.746", "N 2.856 7.956 -1.781", "Ga 4.776 7.875 -1.826", "N 7.957 7.855 -1.775", "Ga 2.186 1.237 -1.463", "N 0.198 1.208 -1.440", "Ga 7.363 1.204 -1.483", "N 5.401 1.190 -1.587", "Ga -0.422 4.874 -0.744", "N 2.784 4.730 -0.786", "Ga 4.756 4.860 -0.770", "N 7.964 4.849 -0.740", "Sc 2.260 6.646 -0.336", "N 0.152 6.663 -0.370", "Ga 7.337 6.629 -0.412", "N 5.323 6.664 -0.399", "Ga 0.268 1.830 0.411", "N 2.287 1.795 0.425", "Sc 5.358 1.803 0.377", "N 7.462 1.806 0.370", "Ga 2.855 3.597 0.780", "N -0.344 3.614 0.752", "Ga 8.041 3.589 0.749", "N 4.829 3.719 0.788", "Ga 0.247 7.267 1.488", "N 2.211 7.281 1.612", "Ga 5.435 7.229 1.495", "N 7.417 7.255 1.420", "Ga 2.856 0.590 1.857", "N -0.366 0.611 1.780", "Ga 8.058 0.587 1.741", "N 4.786 0.520 1.888", "Ga 0.271 4.235 2.477", "N 2.220 4.239 2.498", "Ga 5.475 4.245 2.505", "N 7.425 4.236 2.474", "Ga 2.871 6.035 2.892", "N -0.373 6.038 2.837", "Ga 8.053 6.054 2.785", "N 4.814 6.024 2.866"]}, "run_times": ["r²SCAN+rVV10 relaxation of the unit cell, with starts or steps proposed by the learned potential PET-MAD, and its Berry phases (4 atoms): 25 s on 8 vCPUs (AMD EPYC).", "r²SCAN+rVV10 relaxations and elastic bands of a clean wall in the DFT code, with starts or steps proposed by the learned potential PET-MAD (108 atoms): 1,706 s on 8 vCPUs (AMD EPYC).", "r²SCAN+rVV10 single points, with a search for lower electronic states (108 atoms): 219 s on 8 vCPUs (AMD EPYC).", "r²SCAN+rVV10 relaxations of the alloy's two single domains, in the DFT code, with starts or steps proposed by the learned potential PET-MAD (216 atoms): 318 s on 16 vCPUs (AMD EPYC).", "r²SCAN+rVV10 relaxations of the alloy with the wall at one place, in the DFT code, with starts or steps proposed by the learned potential PET-MAD, 5 runs (216 atoms): 193 to 822 s each on 16 vCPUs (AMD EPYC, AMD EPYC 9755, Intel Xeon).", "r²SCAN+rVV10 elastic bands of one step of the wall, in the DFT code, with starts or steps proposed by the learned potential PET-MAD, 3 runs (216 atoms): 1,928 to 2,179 s each on 16 vCPUs (AMD EPYC, Intel Xeon).", "r²SCAN+rVV10 single points, with a search for lower electronic states (216 atoms): 5,012 s on 16 vCPUs (Intel Xeon).", "r²SCAN relaxation of the unit cell, with starts or steps proposed by the learned potential PET-MAD, and its Berry phases (4 atoms): 25 s on 8 vCPUs (AMD EPYC).", "r²SCAN single points, with a search for lower electronic states (216 atoms): 4,571 s on 16 vCPUs (Intel Xeon).", "PBEsol relaxation of the unit cell, with starts or steps proposed by the learned potential PET-MAD, and its Berry phases (4 atoms): 22 s on 8 vCPUs (AMD EPYC).", "PBEsol single points, with a search for lower electronic states (216 atoms): 433 s on 16 vCPUs (AMD EPYC).", "LDA relaxation of the unit cell, with starts or steps proposed by the learned potential PET-MAD, and its Berry phases (4 atoms): 28 s on 8 vCPUs (AMD EPYC).", "LDA single points, with a search for lower electronic states (216 atoms): 881 s on 16 vCPUs (Intel Xeon).", "HSE06 relaxation of the unit cell, with starts or steps proposed by the learned potential PET-MAD (4 atoms): 28 s on 8 vCPUs (AMD EPYC).", "HSE06 single points, with a search for lower electronic states (216 atoms): 238 s on one H100."]}